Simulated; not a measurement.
{"property": "capture of carriers at a defect's level", "host": "Hf₀.₅Zr₀.₅O₂ in hafnia's polar orthorhombic form, with Hf and Zr in alternate (001) planes", "formula": "HfZrO4", "space_group": "Pc", "defect": "Ag on a site of Hf", "symbol": "Ag_Hf", "level": "(-2/-3)", "series": ["Capture at the levels of Ag_Hf in Hf₀.₅Zr₀.₅O₂ in hafnia's polar orthorhombic form, with Hf and Zr in alternate (001) planes", "Capture at the (-2/-3) level of Ag_Hf in Hf₀.₅Zr₀.₅O₂ in hafnia's polar orthorhombic form, with Hf and Zr in alternate (001) planes, alone and with a neighbouring defect", "Capture at the (-2/-3) level of defects on a site of Hf in Hf₀.₅Zr₀.₅O₂ in hafnia's polar orthorhombic form, with Hf and Zr in alternate (001) planes", "Capture at the (-2/-3) level of Ag on a cation's site, in several hosts"], "method": "Every value is calculated by DFT, and not measured, in our plane-wave PAW DFT code. Each is under its method's name: the screened hybrid HSE06; DD-r²SCAN, which is r²SCAN with a share of 1/ε∞ = 0.205 of unscreened exact exchange; the middle-range hybrid HISS; or plain r²SCAN, whose gap is too narrow. The cell has 144 sites, on r²SCAN's lattice, with one mean-value k-point and smooth cutoffs centred on 510 eV (HSE06 and HISS) and 540 eV (DD-r²SCAN and r²SCAN). Each charge's start came from a search of many sites, shapes and spins in r²SCAN and HSE06. HSE06 relaxed those starts. To find two states that a downhill path joins, one charge's structure is then given the other charge and relaxed. Each method relaxed both states at those spins, and followed each along the line through the minima, with closed shells kept unpolarised. Lower electronic states were searched for at both minima's structures, and not at the other points. The points take a looser SCF tolerance than the default, which moved a test's energy by under 0.2 meV. Where the carrier leaves its orbital on the defect, the difference of the two curves is extended as a straight line. Levels have Kumagai and Oba's correction (Phys. Rev. B 89, 195205), and count from that method's own band edges. The ions beyond the cell are added, as a second vibration that a point charge displaces, to the relaxation energies, Huang–Rhys factors, light, barriers and cross-sections. Cross-sections follow Alkauskas, Yan and Van de Walle (Phys. Rev. B 90, 075202), on each method's anharmonic curves. All take HSE06's electron–phonon coupling with the bands within 26 meV of the edge, uncorrected for the cell's charge, and a point charge's Sommerfeld factor at HSE06's harmonic mean mass. That analysis is by our own code. There is no spin–orbit coupling, dispersion term, vibrational entropy or narrowing of the gap by vibrations.", "lab_check": {"result": "This kind missed most of the marks that were set before it was compared with measurements. Only its levels passed. The figures are HSE06's, mostly for Si, Ge and GaN, and no gate oxide or silicon nitride was checked.", "levels": "Passed in HSE06 and DD-r²SCAN, and missed in the other two. 55 of 57 were found, and missed by 0.13 eV on average (10% of the gap), and by up to 0.67. DD-r²SCAN's missed by 0.13, HISS's by 0.18 and r²SCAN's by 0.28. Differences within a host missed by 0.14 eV, which is 90% of their mean size, though those over 0.2 eV had the right sign in 93% of pairs. The only three in oxides (Ga₂O₃ and ZnO) were all about 0.4 eV too shallow (34 to 71% of their depth). HSE06's gaps of GaN and AlN are 8% too narrow, and the other hybrids' 5 to 16% too wide. Oxides' gaps may be further off.", "relaxation_energies": "Missed. 20 were too large by 0.17 eV on average (53% of the measured mean), as an offset and not a factor, and the other hybrids' were larger still. In GaN about 0.07 eV of that comes from how the measured ones are defined. Changes within a host were good to 28%, and those over 0.1 eV had the right sign in 96% of pairs. Ten phonon energies were 37% too low, largely as they leave out the ions beyond the cell.", "light": "Missed. All 16 energies were too low, by 0.45 eV on average (17%; DD-r²SCAN's missed by 12% and HISS's by 11%) and by up to 1.3 in ZnO, though changes over 0.2 eV within a host all had the right sign. Ten widths in GaN were within 11% on average, but their order was unreliable.", "cross_sections": "Missed badly. 30 of 44 got a value. The 16 that release under three times their relaxation energy were off by a median factor of 10, and by up to 10⁵. The other 14 were off by a median factor of about 6,000, and by up to 10¹⁰ or more, nearly all too low, as were all 7 at attractive centres.", "barriers": "Missed. The cross-sections' own had a value for only 11, which missed by 0.02 eV on average, or as much as their size. Of the 16 classical barriers on the curves, 8 were under 0.1 eV, and the rest were 0.12 to 2.3 eV. So a high barrier or a small cross-section here doesn't show that the real capture is slow."}, "known_error": "A random sample, of 69 levels of 25 defects, was repeated in HSE06 in a cell about twice as large, at one k-point. In gaps over 2 eV the levels moved by 0.3% of the gap on average, the relaxation energies by 1.5% of their mean and the barriers by 5% of theirs. In narrower gaps those were 1.3%, 7% and 27%, the last mostly in a few cases. Cross-sections typically moved under twofold, but at worst by over 10⁵ (in Ge). By the later, fuller set of those repeats, about one in nine distances between the minima, and one in seven Huang–Rhys factors, moved by 10% or more. Searching 26 crossings in all coordinates changed their barriers by about 20% of their mean, and lowered 5 by over 0.1 eV. In a small cell, VASP's HSE06 repeated 172 sums of the two relaxation energies to 0.3% of their mean in the wider gaps, and to 0.5% in the narrower. In one more it ended in another electronic state, and was 55% higher. A barrier that rests on an extended curve is rough. Searching 47 defects again, with three times the random moves, found a state that was over 0.1 eV lower at 5 of their 154 stable charges (3%), all in oxides.", "definitions": "Q is the mass-weighted distance along the straight line from the higher charge's minimum (x = 0) to the lower's (x = 1). A charge's relaxation energy is its energy at the other's structure above its own minimum. Its phonon energy is from the cell's curvature along Q about that minimum, and its Huang–Rhys factor counts the phonons in its relaxation. A barrier on the curves is the least classical energy at which the two states meet, with the carrier at its band's edge. Tunnelling or a crossing off the line can make a real activation energy far lower, and a repulsive centre's field adds to it. Marcus's is (released − λ)²/4λ, for the mean relaxation energy λ, where the two are within twofold. A capture is inverted if it releases more than the final charge's relaxation energy. Light's energies are vertical ones, between the level and that band's edge. They're given where they lie in the gap and both charges keep the carrier on the defect, and don't show that it glows. A width is at half height, for a Gaussian. It takes one vibration along the line for all those in the cell, and so is narrower than they would give wherever soft and stiff ones both take part. A cross-section is for direct capture by many phonons alone, into one final structure, and is the coefficient over √(3kT/m), with the density-of-states mass. It leaves out capture through excited or hydrogen-like states, other vibrations, Auger capture and light, so a real one can be far larger. The carrier is taken to be in its band, though many oxides trap holes by themselves. A host's atom between the sites, with an empty site beside it, has sometimes just swung aside by about 1 Å, with its bonds whole. A small v is a vacancy.", "notes_with_values_in_HSE06_unless_they_name_another_method": ["In this host HSE06 traps a hole with no defect, about 0.35 eV from its band's edge. So a defect binds one only by as much as its level is deeper than that."], "band_gap_eV": {"HSE06": 5.62, "DD-r²SCAN": 6.33, "HISS": 6.49, "r²SCAN": 4.47}, "level_above_valence_band_eV": {"HSE06": 2.77, "DD-r²SCAN": 3.16, "HISS": 3.34, "r²SCAN": 2.22}, "distance_between_the_minima_u½Å": {"HSE06": 2.02, "DD-r²SCAN": 2.03, "HISS": 2.11, "r²SCAN": 1.78}, "longest_move_of_an_atom_Å": {"HSE06": 0.17, "DD-r²SCAN": 0.17, "HISS": 0.18, "r²SCAN": 0.15}, "part_of_each_relaxation_energy_from_ions_beyond_the_cell_eV": 0.29, "states": [{"charge": -2, "net_spin_μB": 1, "structure_in_HSE06": "One Ag lies on a 7-fold site of Hf, with 7 O at 2.10 to 2.66 Å.", "relaxation_energy_eV": {"HSE06": 1.04, "DD-r²SCAN": 1.07, "HISS": 1.18, "r²SCAN": 0.89}, "phonon_energy_meV": {"HSE06": 42, "DD-r²SCAN": 42, "HISS": 44, "r²SCAN": 42}, "Huang_Rhys_factor": {"HSE06": 21.0, "DD-r²SCAN": 22.0, "HISS": 24.0, "r²SCAN": 18.0}}, {"charge": -3, "net_spin_μB": 0, "structure_in_HSE06": "One Ag lies on a 7-fold site of Hf, with 7 O at 2.20 to 2.59 Å.", "relaxation_energy_eV": {"HSE06": 1.1, "DD-r²SCAN": 1.13, "HISS": 1.23, "r²SCAN": 0.94}, "phonon_energy_meV": {"HSE06": 39, "DD-r²SCAN": 40, "HISS": 40, "r²SCAN": 41}, "Huang_Rhys_factor": {"HSE06": 24.0, "DD-r²SCAN": 25.0, "HISS": 27.0, "r²SCAN": 20.0}}], "electron_capture": {"reaction": "Ag_Hf(-2) + e⁻ → Ag_Hf(-3)", "centre": "repulsive", "energy_released_eV": {"HSE06": 2.85, "DD-r²SCAN": 3.17, "HISS": 3.16, "r²SCAN": 2.25}, "Marcus's_barrier_eV": {"HSE06": 0.74, "DD-r²SCAN": 0.98, "HISS": 0.79, "r²SCAN": 0.49}, "emitted_light_eV": {"HSE06": 1.75, "DD-r²SCAN": 2.05, "HISS": 1.92, "r²SCAN": 1.31}, "its_width_at_0_K_eV": {"HSE06": 0.57, "DD-r²SCAN": 0.58, "HISS": 0.6, "r²SCAN": 0.53}, "absorbed_light_that_frees_the_carrier_eV": {"HSE06": 3.89, "DD-r²SCAN": 4.24, "HISS": 4.33, "r²SCAN": 3.14}, "direct_multiphonon_cross_section_at_300_K_cm²": {"HSE06": "under 1e-24", "DD-r²SCAN": "under 1e-24", "HISS": "under 1e-24", "r²SCAN": 5.1e-23}, "in_HSE06": {"coupling_eV_per_u½Å": 0.014, "coupling_taken_at": "Ag_Hf(-3)", "Sommerfeld_factor_at_300_K": 0.0004}}, "hole_capture": {"reaction": "Ag_Hf(-3) + h⁺ → Ag_Hf(-2)", "centre": "attractive", "energy_released_eV": {"HSE06": 2.77, "DD-r²SCAN": 3.16, "HISS": 3.34, "r²SCAN": 2.22}, "barrier_rests_on_an_extended_curve_in": "DD-r²SCAN, HISS and r²SCAN", "Marcus's_barrier_eV": {"HSE06": 0.68, "DD-r²SCAN": 0.97, "HISS": 0.94, "r²SCAN": 0.46}, "emitted_light_eV": {"HSE06": 1.73, "DD-r²SCAN": 2.09, "HISS": 2.16, "r²SCAN": 1.33}, "its_width_at_0_K_eV": {"HSE06": 0.52, "DD-r²SCAN": 0.53, "HISS": 0.56, "r²SCAN": 0.5}, "absorbed_light_that_frees_the_carrier_eV": {"HSE06": 3.87, "DD-r²SCAN": 4.28, "HISS": 4.57, "r²SCAN": 3.16}, "doubts_on_the_cross_section": "With the coupling at Ag_Hf(-3) instead, HSE06 gives 7.1e-23 cm². An attractive centre often captures much faster through its hydrogen-like states.", "direct_multiphonon_cross_section_at_300_K_cm²": {"HSE06": 3.2e-21, "DD-r²SCAN": 7e-24, "HISS": 7.4e-24, "r²SCAN": 6.4e-19}, "its_range_among_the_hybrids_in_decades": 2.7, "in_HSE06": {"coupling_eV_per_u½Å": 0.013, "coupling_taken_at": "Ag_Hf(-2)", "Sommerfeld_factor_at_300_K": 27.0, "coefficient_at_300_K_cm³_per_s": 2.4e-14, "cross_section_cm²": {"150 K": 8e-22, "450 K": 2.3e-20}, "its_activation_energy_near_300_K_eV": 0.1}}, "agreement_between_methods": {"the_level_lies": {"in the gap's lower half": "HSE06, DD-r²SCAN and r²SCAN", "in the gap's upper half": "HISS"}, "the_lower_barrier_on_the_curves_is": {"the electron's": "HSE06, DD-r²SCAN, HISS and r²SCAN"}, "the_electron's_capture_is": {"inverted": "HSE06, DD-r²SCAN, HISS and r²SCAN"}, "the_hole's_capture_is": {"inverted": "HSE06, DD-r²SCAN, HISS and r²SCAN"}, "range_of_λ_among_the_hybrids_as_percent_of_its_mean": 12}, "atoms_in_HSE06": {"orbital_that_takes_the_carrier": "By Löwdin's projections at x = 0.5 and one k-point, which can make like atoms differ, it has 50% on Ag1 (mostly d), 12% on O1 (mostly p), 10% on O2 (mostly p), 8% on O4 (mostly p) and 8% on O3 (mostly p), and 1% on the half of the atoms that is furthest from the defect.", "bonds_and_near_distances_that_change_most_Å_from_-2_to_-3": ["O4–Ag1 2.263 → 2.477", "O2–Ag1 2.165 → 2.352", "O3–Ag1 2.217 → 2.336", "O1–Ag1 2.096 → 2.204", "Zr2–O1 2.059 → 1.971", "Zr1–O2 2.095 → 2.012"], "columns": "atom | place at x = 0, in Å from the defect's middle | move to x = 1, in Å | moments at x = 0 and 1, in μB | Bader charges likewise", "nearest_atoms": ["Ag1 | 0.00 0.00 0.00 | -0.05 0.02 -0.06 | 0.53 0.00 | 1.09 0.69", "O1 | -1.00 -1.61 -0.88 | -0.07 -0.09 -0.09 | 0.12 0.00 | -1.26 -1.30", "O3 | -1.52 1.14 1.15 | -0.07 0.08 0.09 | 0.08 0.00 | -1.30 -1.33", "O4 | 1.22 1.50 1.18 | 0.07 0.12 0.10 | 0.09 0.00 | -1.31 -1.35", "O5 | 0.48 -0.85 2.22 | -0.01 0.03 -0.03 | 0.00 0.00 | -1.31 -1.31", "O7 | -1.78 1.29 -1.49 | -0.02 0.01 0.01 | 0.00 0.00 | -1.34 -1.34", "Zr1 | 2.23 0.16 -2.65 | 0.00 -0.03 0.01 | 0.00 0.00 | 2.74 2.73", "Zr2 | -0.39 -2.51 -2.63 | -0.01 -0.01 0.00 | 0.01 0.00 | 2.73 2.71"]}, "curves_in_HSE06": {"columns": "x | Q in u½Å | the cell's energy in eV above its own minimum, of Ag_Hf(-2) | of Ag_Hf(-3). Brackets mark a point that the curve leaves out, as one charge's electrons are changing their state there or before it, and a dash one that wasn't obtained.", "points": ["-1.57 | -3.16 | 2.628 | (5.823)", "-1.19 | -2.40 | 1.424 | 4.183", "-0.81 | -1.63 | 0.621 | 2.797", "-0.42 | -0.84 | 0.155 | 1.672", "0.00 | 0.00 | 0.000 | 0.811", "0.25 | 0.50 | 0.052 | 0.448", "0.50 | 1.01 | 0.200 | 0.196", "0.75 | 1.51 | 0.437 | 0.048", "1.00 | 2.02 | 0.753 | 0.000", "1.42 | 2.88 | 1.450 | 0.133", "1.91 | 3.85 | 2.436 | 0.588", "2.42 | 4.88 | (3.572) | 1.387", "2.97 | 5.99 | – | 2.585"]}, "host_crystal": {"primitive_cell_Å": ["0.0000 5.0511 0.0000", "-0.0077 0.0000 5.0781", "5.2654 0.0000 -0.0080"], "supercell_matrix": [[-2, 1, -1], [1, -2, -1], [-1, -2, 1]], "nearest_image_Å": 12.5, "means_over_directions_in_r²SCAN": {"optical_permittivity": 4.88, "static_permittivity": 23.6, "mean_longitudinal_optical_phonon_meV": 83}, "masses_of_one_band_and_valley_in_HSE06": {"electron": {"density_of_states": 1.8, "harmonic_mean": 1.8}, "hole": {"density_of_states": 2.5, "harmonic_mean": 1.7}}}, "run_times": ["HSE06 relaxation and search for lower electronic states in our DFT code, 3 runs (144 atoms): 27 to 33 s each on one H100.", "HSE06 in our DFT code: both charges' relaxations, the points of both curves, and the searches for lower electronic states (144 atoms): 209 s on one H100.", "HSE06 relaxation of the perfect supercell, and band edges in the primitive cell, in our DFT code (144 atoms): 24 s on one H200.", "HSE06 electron–phonon couplings with the band edges in our DFT code (144 atoms): 151 s on one H100.", "DD-r²SCAN in our DFT code: both charges' relaxations, the points of both curves, and the searches for lower electronic states (144 atoms): 279 s on one H100.", "DD-r²SCAN relaxation of the perfect supercell, and band edges in the primitive cell, in our DFT code (144 atoms): 24 s on one H200.", "HISS in our DFT code: both charges' relaxations, the points of both curves, and the searches for lower electronic states (144 atoms): 282 s on one H100.", "HISS relaxation of the perfect supercell, and band edges in the primitive cell, in our DFT code (144 atoms): 34 s on one H200.", "r²SCAN in our DFT code: both charges' relaxations, the points of both curves, and the searches for lower electronic states (144 atoms): 1,030 s on 32 vCPUs (AMD EPYC 9755).", "r²SCAN relaxation of the perfect supercell, and band edges in the primitive cell, in our DFT code (144 atoms): 17 s on 32 vCPUs (AMD EPYC)."]}